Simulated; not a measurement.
{"formula": "CsAuUTe3", "space_group": "Cmcm", "property": "Mössbauer parameters", "of": {"nucleus": "197Au"}, "method": {"name": "r²SCAN+rVV10", "program": "dft", "known_error": "Those of linear gold(I) were 11 to 38% too small, and those of square-planar gold(III) up to 1.9 mm/s off, most of all where the measured one is near zero. These runs use the DFT code's usual PAW data, as the ground state did."}, "notes": ["The hyperfine field rests on the calculated magnetic order, leaves out its orbital and dipolar parts, which can be as large, and isn't given as a value. It has hardly been tested at this nucleus, and may be several times off.", "Spin–orbit coupling is left out, which can move the gradients at and beside Au, U and Te. In our tests it moved some heavy elements' by next to nothing, and Bi's in Bi₂Se₃ by over half.", "The gradients are those of the magnetic state, whose order, uneven filling of the orbitals or slight distortion can give a site a gradient or an asymmetry that the structure's symmetry forbids.", "The remaining notes are on the crystal's structure and ground state.", "A partly filled 5f shell has several states in r²SCAN, and a calculation can end in one that is up to 0.1 eV per atom above the lowest, with another gap and another ranking of the magnetic orders.", "The ground state's moments on uranium are the spins alone, without the orbital moments that spin–orbit coupling brings. The real moments on uranium, and their order, may be quite different, or they may vanish.", "Spin–orbit coupling, which is left out, splits the 5f bands of uranium, and may change the band gap markedly.", "With moments on an open 5f shell, the gap in r²SCAN+rVV10 was typically one to two thirds of HSE06's in our tests, both without spin–orbit coupling, which may narrow them.", "r²SCAN+rVV10 can choose the wrong magnetic order, or give one to a crystal that really has none."], "values": {"sites": {"Au": {"isomer_shift_mm_per_s": null, "quadrupole_splitting_mm_per_s": -0.53, "Vzz_1e21_V_per_m2": -5.0, "asymmetry": 0.15, "Vzz_axis": "along c", "contact_hyperfine_field_T": null}}}, "structure": {"cell": {"a": 4.394, "b": 16.778, "c": 11.434}, "sites": [["Cs", "4c", 0, 0.2508, 0.25], ["Au", "4c", 0, 0.5389, 0.25], ["U", "4a", 0, 0, 0], ["Te", "4c", 0, 0.936, 0.25], ["Te", "8f", 0, 0.3737, 0.5481]], "relaxed_in": "r²SCAN+rVV10", "starting_structure": "a calculated one from the Materials Project"}, "ground_state": {"method": "r²SCAN+rVV10", "program": "dft", "energy_above_hull_meV_per_atom": 0, "magnetic_order": "antiferromagnetic", "kind_of_order_is_decided_in_this_method": false}, "notes_on_the_results": {"notes": ["The parameters are for atoms at rest. Velocities are for the γ ray of 77.3 keV. The splitting has the sign of eQVzz, for the ground level's tabulated quadrupole moment Q of +547 mb (Stone, IAEA, INDC(NDS)-0833, 2021).", "At Au the isomer shift comes out as −0.27 mm/s.", "At Au the calculation gives a contact hyperfine field of size 0.2 T.", "By Löwdin's projections in the DFT code, Au's d orbitals hold 9.71 electrons, and dxy + dx²−y² − (dxz + dyz)/2 − dz² is +0.05, with z along the axis of Vzz. These counts move charge from anions to cations, so they compare only between sites with like neighbours, and to about 0.03 electron. A positive imbalance makes Vzz more positive, but uneven p orbitals, which aren't counted, often outweigh it.", "The isomer shift is against a source in Pt, from the density at the nucleus by a straight line that is fitted to the measured shifts of 12 sites. It misses those by nearly a fifth of their range, so the shift isn't given as a value."]}, "run_times": {"this_property": ["r²SCAN+rVV10 single point with electric field gradients (24 atoms, 60 k-points, spin-polarised): 2.4 min on 16 vCPUs (Intel Xeon).", "r²SCAN+rVV10 single point (24 atoms, 60 k-points, spin-polarised): 16 min on 16 vCPUs (AMD EPYC).", "Together these used 4.9 vCPU-hours."]}}